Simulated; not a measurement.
{"formula": "InCrO3", "space_group": "Pnma", "property": "refractive index and optical absorption", "method": {"name": "r²SCAN+U by independent particles, moved to HSE06's gap, without excitons, local fields, phonons or spin–orbit coupling", "program": "dft", "known_error": "We have no test on magnets, and in our tests on 54 other crystals with direct gaps over 1.2 eV, it missed the refractive index measured below the gap by 3% on average."}, "notes": ["In a magnet one shift for all transitions is crude, and those within an ion's own shell, which colour many such crystals, are missing.", "Spin–orbit coupling, which is left out, may change the gap and this spectrum.", "The onsets share the error of HSE06's gap. In our tests on 44 magnetic insulators of 3d metals, HSE06 missed the measured gap, mostly an edge of absorption, by 0.7 eV on average, and was usually too wide.", "The remaining notes are on the crystal's structure and ground state.", "In our tests on oxides, the gap in r²SCAN with a U missed measured ones by 0.5 eV on average, and was about as often too wide as too narrow.", "r²SCAN+U can choose the wrong magnetic order, or give one to a crystal that really has none."], "structure": {"cell": {"a": 5.37, "b": 7.572, "c": 5.172}, "sites": [["In", "4c", 0.0612, 0.25, 0.4794], ["Cr", "4a", 0, 0, 0], ["O", "4c", 0.4415, 0.25, 0.6255], ["O", "8d", 0.1955, 0.5665, 0.6918]], "relaxed_in": "r²SCAN+U (U = 1 eV on Cr)", "starting_structure": "a calculated one from the Materials Project"}, "values": {"refractive_index_at_long_wavelengths": 2.18, "electronic_permittivity": 4.74, "refractive_index_at_589_nm": 2.24, "refractive_index_at_589_nm_by_polarisation": {"along a": 2.25, "along b": 2.23, "along c": 2.24}, "birefringence_at_long_wavelengths": 0.024, "birefringence_at_589_nm": 0.018, "abbe_number": 26, "onset_of_direct_absorption_at_1_per_μm_eV": 3.9, "onset_above_band_gap_eV": 0.83, "onset_of_direct_absorption_at_10_per_μm_eV": 4.48, "direct_absorption_at_589_nm_per_μm": 0, "efficiency_of_an_ideal_solar_cell_0.5_μm_thick_by_direct_absorption_percent": 0.2}, "ground_state": {"method": "r²SCAN+U", "program": "dft", "energy_above_hull_meV_per_atom": 39, "magnetic_order": "antiferromagnetic"}, "notes_on_the_results": {"notes": ["Every transition is moved up by 1.16 eV, which makes the least direct gap 3.34 eV, as in HSE06. The band gap in HSE06 is 3.07 eV, and without phonons nothing is absorbed between the two.", "The transition across r²SCAN+U's least direct gap, at Γ, is forbidden or nearly so: its Kane energy 2|p|²/m is under 0.01 eV. The first transition at that point whose mean Kane energy is 1 eV or more lies 1.02 eV higher.", "Direct absorption that is under 1 per μm, but can still matter in a thick piece, begins at the least direct gap of 3.34 eV.", "Some polarisation reaches 1 per μm at 3.77 eV, and at 4.11 eV all of them do, a spread of 0.34 eV. By axis, it is first reached at 4.11 eV along a, 3.77 eV along b and 4.05 eV along c.", "Up to 10 eV, the mean ε₂, smoothed, has a peak of 7.1 at 7.3 eV.", "Sunlight (AM1.5G) offers 1.5 mA/cm² above the band gap of 3.07 eV, of which a film 500 nm thick on a mirror, with no reflection at its front, absorbs 0.1 by direct transitions. With only the radiative loss of a perfect absorber with that gap, a film's efficiency would be 0.2%."]}, "run_times": {"this_property": ["HSE06 single point (20 atoms, 32 k-points, spin-polarised): 73 s on 16 vCPUs (AMD EPYC).", "r²SCAN+U single point with independent-particle optics, 2 runs (20 atoms, 200 k-points, spin-polarised): 31 s (1 k-point for the optics, 47 empty bands) and 19 min (71 empty bands) on 16 vCPUs (AMD EPYC).", "Together these used 5.6 vCPU-hours."]}}